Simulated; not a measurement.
{"formula": "Ag2AsPSe4", "space_group": "P1", "property": "surface energy and band edges", "of": {"face": "(0 0 1)", "terminations": ["Se, with P at 0.46 Å beneath it as cut", "Se, with Ag at 0.85 Å and As at 2.02 Å beneath it as cut"]}, "method": {"name": "r²SCAN+rVV10 on a slab", "program": "dft"}, "notes": ["The cut breaks 3.0 Ag–Se (2.66 Å) and 3.0 P–Se (2.33 Å) bonds per nm², besides 3.0 Ag–Ag (3.07 Å) and 3.0 Ag–Se (3.40 Å) contacts, for the two new faces together.", "The slab's two sides differ, so its energy and stress are their means, and any pair of numbers is in the order of the terminations.", "The slab is bare and stoichiometric. A learned potential (PET-OMat) chose its cut.", "The remaining notes are on the crystal's structure and ground state.", "r²SCAN+rVV10 puts Cu's and Ag's filled d levels too high, so such a compound's gap is typically 0.6 to 1.1 eV too narrow, and can close."], "caution": "Some of these results are doubtful; see the notes after them.", "structure": {"cell": {"a": 5.795, "b": 5.79, "c": 6.183, "alpha": 90.95, "beta": 91.35, "gamma": 99.41}, "sites": [["Ag", "1a", 0, 0, 0], ["Ag", "1a", -0.0169, 1.0108, 0.4965], ["As", "1a", 0.3582, 0.618, 0.8109], ["P", "1a", 0.5884, 0.3524, 0.3123], ["Se", "1a", 0.2408, 0.4038, 0.1378], ["Se", "1a", 0.3958, 0.2453, 0.6279], ["Se", "1a", 0.6195, 0.9776, 0.2375], ["Se", "1a", 0.9596, 0.6384, 0.7433]], "relaxed_in": "r²SCAN+rVV10", "starting_structure": "a calculated one from the Alexandria database", "slab": {"atoms": 32, "thickness_A": 24.7, "surface_cell": {"a": 5.8, "b": 5.79, "gamma": 99.4}}}, "values": {"mean_surface_energy_J_per_m2": null, "ionisation_energy_eV": null, "electron_affinity_eV": null}, "ground_state": {"method": "r²SCAN+rVV10", "program": "dft", "energy_above_hull_meV_per_atom": 87, "magnetic_order": "none"}, "notes_on_the_results": {"notes": ["As cut, the slab has an electric field inside, from a polar cut or from charge that passes between its sides, and it wasn't relaxed. Another termination of this face needn't have one. Such a field tilts a slab's levels, and makes its energy depend on its thickness. So its figures are unreliable, and none is given as a value."], "on_the_method": {"known_error": "None applies, since it gives no value."}}, "run_times": {"this_property": ["The learned potential PET-OMat, first guess at the structure, which DFT may not use (8 atoms): 12 s on 4 vCPUs (AMD EPYC).", "The learned potential PET-OMat, screening and relaxations of candidate slabs, 6 runs (at most 128 atoms): from 43 s (1 face) to 6.2 min (13 faces) on 16 vCPUs, summing to 12 min.", "r²SCAN+rVV10 single point, 43 runs: from 10 s (16 atoms, 36 k-points) to 10 min (80 atoms, 35 k-points, cell with vacuum) on 16 vCPUs, summing to 95 min.", "r²SCAN+rVV10 single point, 8 runs: from 17 s (8 atoms, 4×4×4 k-mesh) to 41 s (24 atoms, 4 k-points, cell with vacuum) on 4 vCPUs (Intel Xeon), summing to 3.9 min.", "r²SCAN+rVV10 relaxation in a fixed cell, 7 runs (cell with vacuum): from 40 s (24 atoms, 6 k-points, 7 steps) to 2.6 min (40 atoms, 9 k-points, 9 steps) on 16 vCPUs (Intel Xeon), summing to 11 min.", "r²SCAN+rVV10 single point with band energies, 3 runs (40 atoms, cell with vacuum): from 2.0 min to 2.7 min (both of those: 12 k-points, bands at 20 k-points) on 16 vCPUs (Intel Xeon), summing to 7.3 min.", "r²SCAN+rVV10 single point with band energies, 2 runs (8 atoms, 48 k-points, bands at 1 k-point): 19 s each on 4 vCPUs (Intel Xeon).", "HSE06 single point with band energies (8 atoms, 48 k-points, bands at 10 k-points): 40 s on 16 vCPUs (Intel Xeon).", "HSE06 single point, 3 runs (24 atoms, cell with vacuum): from 55 s (4 k-points) to 84 s (6 k-points) on 16 vCPUs (Intel Xeon), summing to 3.4 min.", "Together these used 35 vCPU-hours.", "These runs were for 11 cuts of its faces together."]}}